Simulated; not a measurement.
{"formula": "CuMn5(PO4)6", "space_group": "P1", "property": "relaxed structure and formation energy", "method": {"name": "r²SCAN+U (U = 1.7 eV on Mn)", "program": "dft", "known_error": "On oxides and halides with a U in our tests, it missed measured formation enthalpies by 0.03 eV per atom and volumes by 1% on average. Its competing phases and elements may have used any of our builds. Put on one zero, their energies agreed within 0.13 meV per atom in nine of ten, but about one magnetic run in fifty ended in another state."}, "notes": ["A learned potential took the relaxation's first steps, and DFT finished it. No distortion of lower symmetry was looked for, except any that an order of spins or orbitals brings, so the crystal may be unstable against one.", "The hull is built from a list of measured and predicted phases of these elements, in the same method. Most of those were relaxed by a learned potential and then loosely by DFT, which in a few left the potential's cell as it was.", "The energies of the metals with a U, and of O₂, F₂ and Cl₂, each have a shift that is fitted to measured formation enthalpies.", "A label such as Mn1 counts that element's sites, in the structure's order.", "The formation energy is relative to fcc Cu, Mn's fitted energy, black P (measured enthalpies usually start from red P or else from white P, which lies higher) and O₂'s fitted energy.", "r²SCAN binds monovalent Cu in oxides too weakly against divalent Cu and the metal, by about 0.1 eV for each Cu atom in our test against measurement. So it makes Cu₂O unstable against CuO and Cu, though the real one is stable.", "r²SCAN+U can choose the wrong magnetic order, or give one to a crystal that really has none.", "With a U, an order of the d orbitals can distort a crystal far more than it really does."], "caution": "Some of these results are doubtful; see the notes after them.", "values": {"formation_energy_eV_per_atom": -2.173, "energy_above_hull_meV_per_atom": 68, "band_gap_eV": 0.0, "states_at_fermi_level_per_eV_per_atom": 0.09, "unenhanced_sommerfeld_coefficient_mJ_per_K2_per_mol_of_atoms": 0.21, "density_g_per_cm3": 3.53, "volume_Å3_per_atom": 11.86, "magnetic_order": "ferrimagnetic", "kind_of_order_is_decided_in_this_method": false, "net_moment_μB_per_formula_unit": 18.0, "dimensions_of_bonding": 3, "is_polar": true, "nearest_neighbours_Å": {"P–O": 1.5, "Mn–O": 1.84, "Cu–O": 1.92}, "neighbours": {"Cu": "6 O at 1.92 to 2.11 Å [CuO₆ octahedron, angles 78 to 101°]", "Mn1 and Mn4": "6 O at 2.11 to 2.28 Å", "Mn2 and Mn3": "6 O at 1.84 to 1.96 Å [MnO₆ octahedron, angles 80 to 97°]", "Mn5": "6 O at 1.88 to 2.18 Å [MnO₆ octahedron, uneven bonds, angles 78 to 99°]", "P1, P2, P3, P4, P5 and P6": "4 O at 1.50 to 1.57 Å", "O1, O2, O3, O13, O14, O15, O16, O17 and O18": "1 P at 1.50 to 1.53 Å and 1 Mn at 1.84 to 1.99 Å (P–O–Mn 149 to 155°)", "O4, O5 and O6": "1 P at 1.50 to 1.51 Å and 1 Cu at 1.92 to 1.95 Å (P–O–Cu 147 to 148°)", "O7, O8, O9, O10, O11, O12, O22 and O23": "1 P at 1.55 to 1.57 Å and 2 Mn (1 at 1.92 to 1.98 and 1 at 2.19 to 2.28 Å)", "O19, O20 and O21": "1 P at 1.54 Å, 1 Cu at 2.01 to 2.11 Å and 1 Mn at 2.14 to 2.20 Å", "O24": "1 P at 1.52 Å and 2 Mn at 2.11 and 2.18 Å"}, "shortest_distances_of_other_pairs_Å": {"Cu–Mn": 2.95, "Mn–Mn": 2.98}, "lowest_mixture_of_other_formulas": [{"formula": "MnPO4", "space_group": "P2_1/c", "share_of_atoms": 0.833, "formation_energy_eV_per_atom": -2.34, "structure_is_by_analogy": true}, {"formula": "Cu2P2O7", "space_group": "C2/c", "share_of_atoms": 0.153, "formation_energy_eV_per_atom": -1.905, "structure_is_from": "the Materials Project"}, {"formula": "O2", "share_of_atoms": 0.014}], "energy_above_that_mixture_meV_per_atom": 68}, "structure": {"cell": {"a": 8.377, "b": 8.412, "c": 8.44, "alpha": 60.36, "beta": 60.54, "gamma": 89.83}, "sites": [["Cu", "1a", 0, 0, 0], ["Mn", "1a", 0.0688, 0.3552, 0.2878], ["Mn", "1a", 0.1413, 0.7134, 0.5745], ["Mn", "1a", 0.5001, 0.4992, 0.0031], ["Mn", "1a", 0.5732, 0.8577, 0.2832], ["Mn", "1a", 0.6382, 0.2098, 0.5812], ["P", "1a", 0.3156, 0.8096, 0.0871], ["P", "1a", 0.3168, 0.3954, 0.7915], ["P", "1a", 0.3177, 0.1066, 0.4983], ["P", "1a", 0.8147, 0.8906, 0.5056], ["P", "1a", 0.8203, 0.3186, 0.7891], ["P", "1a", 0.8268, 0.6099, 0.0701], ["O", "1a", 0.004, 0.4804, 0.663], ["O", "1a", 0.0044, 0.8596, 0.4763], ["O", "1a", 0.008, 0.6732, 0.8476], ["O", "1a", 0.1288, 0.8328, 0.1089], ["O", "1a", 0.1316, 0.065, 0.7009], ["O", "1a", 0.1317, 0.2344, 0.9321], ["O", "1a", 0.3107, 0.6077, 0.1227], ["O", "1a", 0.3143, 0.429, 0.9588], ["O", "1a", 0.3145, 0.2695, 0.3002], ["O", "1a", 0.3241, 0.7903, 0.2773], ["O", "1a", 0.327, 0.5923, 0.6117], ["O", "1a", 0.3296, 0.934, 0.4725], ["O", "1a", 0.5001, 0.9658, 0.8825], ["O", "1a", 0.5017, 0.3644, 0.6592], ["O", "1a", 0.5026, 0.1592, 0.4778], ["O", "1a", 0.6347, 0.3613, 0.9012], ["O", "1a", 0.6347, 0.7351, 0.7311], ["O", "1a", 0.6395, 0.5317, 0.1042], ["O", "1a", 0.7935, 0.8961, 0.3323], ["O", "1a", 0.8005, 0.7799, 0.0945], ["O", "1a", 0.8019, 0.1272, 0.9765], ["O", "1a", 0.829, 0.0899, 0.4719], ["O", "1a", 0.8344, 0.297, 0.6115], ["O", "1a", 0.8521, 0.454, 0.2444]], "relaxed_in": "r²SCAN+U (U = 1.7 eV on Mn)", "before_relaxation": {"source": "a calculated one from the Materials Project", "space_group": "R3", "cell": {"a": 8.558, "c": 21.066}, "sites": [["Cu", "3a", 0, 0, 0], ["Mn", "3a", 0, 0, 0.142], ["Mn", "3a", 0, 0, 0.2877], ["Mn", "3a", 0, 0, 0.5011], ["Mn", "3a", 0, 0, 0.6445], ["Mn", "3a", 0, 0, 0.7883], ["P", "9b", 0, 0.2888, 0.3953], ["P", "9b", 0.0005, 0.7099, 0.8946], ["O", "9b", 0.0101, 0.1996, 0.3337], ["O", "9b", 0.0102, 0.8103, 0.8332], ["O", "9b", 0.0207, 0.8384, 0.5639], ["O", "9b", 0.024, 0.1884, 0.0679], ["O", "9b", 0.1366, 0.6764, 0.6231], ["O", "9b", 0.1447, 0.4736, 0.1228], ["O", "9b", 0.1712, 0.6873, 0.8891], ["O", "9b", 0.1736, 0.4808, 0.3908]]}}, "notes_on_the_results": {"notes": ["The states at the Fermi level are averaged over about 0.1 eV. Its bands overlap so little that this average may be what gives it most of them, so they and the Sommerfeld coefficient are only rough.", "The crystal's relaxation began in space group R3 with 36 atoms in the primitive cell, and didn't keep that symmetry.", "Through its 6 O, Cu shares a face with 1 Mn, and corners with 6 P. Through its 6 O, Mn1 shares faces with 2 Mn, and corners with 6 P. Through their 6 O, Mn2, Mn3 and Mn5 each share a face with 1 Mn, and corners with 6 P. Through its 6 O, Mn4 shares faces with 1 Cu and 1 Mn, and corners with 6 P. Through its 4 O, each P shares corners with 1 Cu and 5 Mn.", "No other structure of this formula was found to lie lower.", "The magnetic order is undecided, since the lowest states are too close to rank with confidence.", "Occupations of the d shells' natural orbitals, out of 1 for each spin, with U = 1.7 eV on Mn: Mn4, majority 1.00 × 2, 0.99, 0.98, 0.96 and minority 0.08, 0.07, 0.02 × 3; Mn2, majority 0.99 × 3, 0.49, 0.47 and minority 0.29, 0.28, 0.14, 0.13, 0.11; Mn3, majority 0.99 × 3, 0.47, 0.46 and minority 0.29, 0.28, 0.15, 0.14, 0.11; Mn1, majority 1.00 × 2, 0.99, 0.98, 0.97 and minority 0.08, 0.07, 0.02 × 3. Other sites are left out.", "The electrons with a U may settle in several states, and this is the lowest that a search found in this cell. The orbitals with a U have less symmetry than the starting structure, and the atoms were free to follow.", "It has no gap, as the valence and conduction bands overlap, by at least 0.03 eV.", "The crystal comes out as a metal with its U, which suits insulators: a U favours moments, and an order of charges or orbitals that would open a gap can be missed."]}, "run_times": {"relaxation_and_ground_state": ["The learned potential PET-OMat, first guess at the structure, which DFT may not use (36 atoms): 15 s on 4 vCPUs (AMD EPYC).", "r²SCAN+U single point (36 atoms, 3×3×3 k-mesh, spin-polarised): 36 s on 16 vCPUs (AMD EPYC).", "r²SCAN+U search for the lowest filling of the orbitals, 3 runs (36 atoms, spin-polarised, light settings): from 63 s (8 k-points) to 13 min (9 k-points) on 4 vCPUs (AMD EPYC), summing to 19 min.", "r²SCAN+U single point, 72 runs (spin-polarised): from 23 s (36 atoms, 3×3×3 k-mesh, light settings) to 4.3 min (72 atoms, 108 k-points) on 16 vCPUs (AMD EPYC), summing to 70 min.", "r²SCAN+U relaxation, 16 runs (spin-polarised): from 3.1 min (36 atoms, 5×5×5 k-mesh, 6 steps) to 14 min (36 atoms, 5×5×5 k-mesh, 19 steps) on 16 vCPUs (AMD EPYC), summing to 1.7 h.", "r²SCAN+U single point with band energies, 2 runs (36 atoms, 6×6×6 k-mesh, spin-polarised): 5.0 min (bands at 29 k-points) and 6.8 min (bands at 260 k-points) on 16 vCPUs (AMD EPYC).", "Together these used 50 vCPU-hours."]}}